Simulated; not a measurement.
{"material": "amorphous In₅₁Si₂₆Sn₂₃ oxide", "nominal_atomic_percent": {"In": 18.58, "O": 63.57, "Si": 9.47, "Sn": 8.38}, "how_its_cells_were_made": "The learned potential PET-MAD-S 1.6 cooled 6 melts of about 97 atoms (starting temperature 3400 to 4200 K) at 74 to 92 K/ps, with its pressure corrected to DFT's, to 45% of their starting temperature, and then to 300 K in a few ps. VASP, in r²SCAN+rVV10 without spin, then relaxed each glass's atoms and volume at 0 K. Springs kept the hot anions from pairing. So fast a quench leaves more disorder than a real glass has, and the composition may really crystallise or unmix.", "cell": "Number 6 of 6. One cell's values scatter about the glass's.", "atoms_in_the_cell": {"In": 18, "O": 61, "Si": 9, "Sn": 8}, "structure": {"method": "A learned potential's quench, last relaxed in r²SCAN+rVV10 by our DFT code.", "cubic_cell_side_angstrom": 10.663, "positions_angstrom": {"In": [[7.33, 1.88, 3.33], [10.4, 4.19, 7.17], [1.54, 4.21, 9.93], [4.0, 6.26, 5.03], [3.76, 0.92, 3.29], [8.0, 0.41, 6.2], [1.58, 0.82, 0.67], [3.37, 9.99, 6.14], [0.14, 1.06, 8.11], [0.4, 2.01, 4.81], [9.41, 3.42, 1.84], [8.92, 9.03, 3.31], [5.55, 2.42, 0.23], [2.55, 7.13, 0.15], [6.92, 5.33, 10.35], [1.59, 8.63, 3.27], [7.39, 4.65, 5.31], [2.03, 7.17, 7.52]], "O": [[9.14, 2.1, 9.19], [9.32, 2.56, 3.7], [4.49, 1.23, 5.17], [0.23, 10.26, 4.41], [9.71, 8.3, 5.4], [3.77, 3.21, 9.42], [3.09, 9.8, 4.12], [1.9, 1.07, 6.48], [5.93, 6.05, 5.87], [9.91, 7.79, 0.06], [7.68, 2.05, 1.2], [7.85, 10.19, 9.53], [5.39, 4.45, 0.76], [5.74, 5.89, 8.59], [3.04, 5.45, 6.74], [3.39, 0.01, 1.48], [1.38, 8.23, 9.35], [2.0, 2.18, 3.32], [2.06, 6.82, 4.48], [8.45, 9.66, 1.34], [6.74, 7.14, 1.06], [0.82, 5.9, 0.44], [0.7, 4.14, 5.29], [10.32, 4.97, 9.18], [7.91, 0.06, 4.18], [4.19, 0.22, 7.81], [1.46, 8.93, 6.46], [9.15, 5.79, 5.07], [5.39, 9.04, 2.18], [7.14, 4.19, 3.24], [4.1, 7.97, 6.66], [3.98, 8.63, 10.44], [3.07, 7.96, 1.99], [2.82, 5.82, 9.25], [6.69, 2.57, 5.35], [10.52, 7.45, 3.07], [0.59, 4.36, 2.62], [9.83, 2.05, 6.49], [5.14, 6.44, 3.11], [5.4, 0.54, 10.33], [3.17, 4.61, 2.57], [4.55, 3.03, 7.04], [7.31, 7.82, 3.61], [6.19, 8.4, 9.12], [0.06, 6.44, 6.94], [6.84, 3.4, 9.45], [8.22, 3.96, 7.3], [1.36, 3.17, 8.13], [8.95, 5.1, 0.8], [10.33, 10.3, 9.79], [7.05, 1.45, 7.75], [1.87, 0.87, 9.31], [0.99, 9.46, 1.13], [9.82, 10.19, 6.99], [10.36, 1.63, 1.09], [4.61, 3.99, 4.67], [2.03, 2.95, 0.87], [5.23, 2.24, 2.47], [8.07, 7.16, 7.12], [6.5, 9.6, 6.81], [8.37, 6.57, 9.62]], "Si": [[7.85, 2.76, 8.36], [9.34, 6.96, 6.25], [5.07, 2.68, 5.54], [0.07, 9.5, 5.86], [4.02, 9.15, 1.28], [9.88, 6.02, 10.4], [2.0, 3.56, 2.39], [6.16, 7.61, 2.54], [0.35, 8.95, 10.37]], "Sn": [[6.12, 7.55, 7.27], [5.19, 4.38, 2.73], [8.83, 0.7, 0.18], [7.8, 8.37, 10.44], [0.41, 5.74, 4.11], [5.98, 10.41, 8.64], [3.03, 1.86, 8.02], [4.23, 4.76, 8.18]]}}, "density": {"method": "The volume that VASP's r²SCAN+rVV10 gave after the learned potential's quench.", "known_error": "It was 4% from the measured density (root mean square) in 45 oxide glasses and dense films.", "g_per_cm3": 5.81}, "thermal_conductivity": {"method": "Calculated by the harmonic theory of Allen and Feldman, in r²SCAN+rVV10 without spin, by our plane-wave PAW DFT code. That relaxed the cell's atoms again at its volume, to 0.003 eV/Å, and found its force constants by perturbation theory, at 500 eV and Γ. They were interpolated to 4×4×4 wavevectors, with the long-ranged forces of the Born charges. A mode's diffusivity sums its couplings to the others by the heat flux, and we gave that sum's delta function a Gaussian's standard deviation of 1.2 meV, which is four spacings of the lower half of the modes. The modes have Bose–Einstein statistics, and the structure is frozen at every temperature. Anharmonicity, the long free paths of sound waves, any electrons' heat and a film's interfaces are left out.", "known_error": "It usually reads low, and it failed its check on films. For about 55 bulk oxide glasses at room temperature, it gave a median 0.8 of the measured value, and 0.65 to 1.1 for eight in ten. About a quarter of those were measured as diffusivities, which we multiplied by our own heat capacities. For 19 oxide and nitride films the median was 0.8 too, but that range was 0.5 to 1.6, and it predicted the changes between one laboratory's films no better than assuming none. In–Zn and In–Ga–Zn oxides read 0.45 to 0.75, and no oxide of Hf or Zr could be checked. Other temperatures are nearly unchecked, and the cold values can be much lower still, as Si₃N₄'s was at 100 K.", "at_300_k_w_per_m_k": 0.682, "along_x_y_and_z_at_300_k_w_per_m_k": [0.662, 0.744, 0.639], "by_temperature_w_per_m_k": {"100 K": 0.383, "150 K": 0.501, "200 K": 0.584, "250 K": 0.641, "300 K": 0.682, "400 K": 0.733, "500 K": 0.761, "600 K": 0.778}}, "dielectric_response": {"method": "Perturbation theory in r²SCAN+rVV10 by our DFT code, on a shifted 2×2×2 mesh, with the ions' part from the harmonic modes at Γ. One soft mode can dominate that part in a cell.", "known_error": "These weren't themselves checked against measurements. In 356 oxide cells both constants were a median 2% above those of a method in VASP, whose static constant erred by about 25% against measured oxides. That one was 1.6 to 1.8 times too high for five of nine films with much La or Zr, and only 0.4 to 0.6 of the four highest measured constants, those of Nb₂O₅, SrTa₂O₆, LaLuO₃ and a bismuth borate.", "electronic_dielectric_constant": 3.81, "static_dielectric_constant": 12.7, "mean_born_charges_e": {"In": 3.3, "O": -1.98, "Si": 3.29, "Sn": 4.01}}, "run_times": ["r²SCAN+rVV10 relaxation, perturbation theory with a field and Allen–Feldman sums in our DFT code (96 atoms): 408 s on 16 vCPUs (AMD EPYC)."]}